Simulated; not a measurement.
{"film": "amorphous TiO₂", "guest": "Co", "method": "Plane-wave PAW DFT in our DFT code, at Γ, in fixed periodic cells with one added atom of the guest. Many starts were proposed by a learned potential, and r²SCAN found every structure here, with a cutoff of 330 eV, coarse grids and a held total spin. Energies are single points at those structures, with a free spin and the program's search for lower electronic states, in r²SCAN, r²SCAN+rVV10 and PBEsol at 570 eV, and in HSE06 and DD-PBE0 at 510 eV. (The cutoffs are smooth, and the program's warnings quote their upper ends, 10% higher.) Another method may prefer another site, spin or path than r²SCAN's. DD-PBE0 is PBE0 with 1/ε∞ of exact exchange, here 0.18. A full shell with a wide gap was tested for a magnetic state only in r²SCAN. There is no spin–orbit coupling, and no thermal or zero-point term. A cell's highest filled and lowest empty Kohn–Sham levels are given where they lie at the guest, shifted for its images, which can put them outside the gap.", "cells": "The film is modelled by 6 periodic cells, with no surface, which were chosen from 8 for a low energy and a wide gap. First the learned potential PET-MAD-S 1.6 quenched them from the melt at a median rate of about 50 K/ps, with springs to keep hot anions from pairing. r²SCAN, in an earlier build of our DFT code, then aged each by keeping whichever of over 100 local disturbances lowered it, and r²SCAN+rVV10 relaxed it to zero stress. This record uses 3 of them.", "check_against_measurements": "We found no measured energy of solution or charge level to check these against. Ten ions' bonds in silica, two silicate glasses and As₂Se₃ were a mean of 3.7% from those in X-ray absorption, and mostly too long, which missed our mark of 3%. The measured ions have compensating charges nearby, which these lack, and six are in a glass of another composition.", "known_errors": "Cells scatter by a median 0.14 eV, and in 10 trials another seed's first search moved the stablest energy by a mean of 0.15 eV (each about 6% of a typical one), and at worst by 0.65 eV. In cells four times as large, 9 energies at charge +1 moved by a mean of 0.02 eV (about 1%), 16 at +2 by 0.10 eV (2%), and 10 at higher charges by 0.25 eV (5%), and at worst by 0.53 eV. About a tenth of charged sites have a potential that is centred away from the guest, and can be further off. VASP's r²SCAN, at the same structures, differed from 21 energies of solution by a mean of 0.04 eV (1.5%). A search twice as hard found a site over 0.1 eV lower for 16 of 81 charges, and ended that much higher for 3. Real films have rarer and deeper sites, and other defects, than a few small cells do, and their density may differ.", "film_alone": {"atoms_in_a_cell": {"O": 72, "Ti": 36}, "density_g_per_cm3": 3.83, "r²SCAN_permittivity_at_Γ_as_a_median_of_three_cells": {"static": 33.0, "optical": 5.44}, "gap_at_Γ_eV": {"r²SCAN": 3.01, "r²SCAN+rVV10": 3.01, "PBEsol": 2.63, "HSE06": 4.2, "DD-PBE0": 4.3}}, "definitions": "An energy of solution is that of moving one atom from its own crystal (ferromagnetic hcp Co, relaxed in each semilocal method on a dense mesh), or from the vacuum, to the lowest site found in a cell. Any electrons go to or from the middle of that method's gap. A real contact sets another Fermi level, and each eV higher adds the charge × 1 eV, so a negative energy needn't mean that the metal dissolves. A charge is the whole cell's, and needn't be the guest's oxidation state. Its images are corrected by Kumagai and Oba's scheme. Charges from −1 to +3 were tried. A learned potential relaxed over 100 starts in a cell, in its voids and its bonds, and at each charge r²SCAN relaxed the lowest few and some others. In cell 1 r²SCAN also started from low sites found there for Rh, Ge and Zn. In cell 2 r²SCAN also started from low sites found there for Ga, Au and Pt. In cell 3 r²SCAN also started from low sites found there for Mn, Pt and Cr. The guest replaces no atom, so a slow reaction with the film could end lower. A charge has values only if r²SCAN leaves no loose electron, hole or spin in the film in at least half of the cells, though the film's own bonds may take up or give a pair of electrons. A level under 0 or over the gap lies in a band. Two of the film's atoms count as bonded up to 0.33 Å over their covalent radii's sum, unless both are Si, Ge, B or P and they share two or more N, O or C neighbours. A bond is listed as broken or made only if their distance also changes by over 0.5 Å, and a metal's contacts with metals, Si or Ge aren't listed.", "stablest_charge_at_mid-gap": {"r²SCAN": "+2", "r²SCAN+rVV10": "+2", "PBEsol": "+3", "HSE06": "+2", "DD-PBE0": "+2"}, "its_mean_energy_of_solution_eV": {"from_its_crystal": {"r²SCAN": -1.88, "r²SCAN+rVV10": -1.96, "PBEsol": -0.54}, "from_the_free_atom": {"r²SCAN": -6.51, "r²SCAN+rVV10": -6.85, "PBEsol": -6.36, "HSE06": -6.21, "DD-PBE0": -6.1}}, "references'_moments_μB": {"the_free_atom": 3.0, "an_atom_of_its_crystal": {"r²SCAN": 1.8, "r²SCAN+rVV10": 1.7, "PBEsol": 1.6}}, "mean_charge_levels_over_the_valence_edge_eV": {"r²SCAN": {"+3/+2": 1.2}, "r²SCAN+rVV10": {"+3/+2": 1.19}, "PBEsol": {"+3/+2": 1.37}, "HSE06": {"+3/+2": 1.58}, "DD-PBE0": {"+3/+2": 1.71}}, "methods_agree_on": {"the_stablest_charge": false, "the_sign_from_its_crystal": true, "the_sign_from_the_free_atom": true}, "by_charge": {"+2": {"mean_from_its_crystal_eV": {"r²SCAN": -1.88, "r²SCAN+rVV10": -1.96, "PBEsol": -0.49}, "mean_from_the_free_atom_eV": {"r²SCAN": -6.51, "r²SCAN+rVV10": -6.85, "PBEsol": -6.31, "HSE06": -6.21, "DD-PBE0": -6.1}, "r²SCAN_lowest_sites": {"cell 2": {"from_its_crystal_eV": -2.07, "charge_correction_in_that_eV": 0.23, "film's_bonds_changed": "none", "neighbours_Å": "O 1.96, O 2.06, O 2.10, O 2.15, O 2.21", "guest's_Bader_charge_e": 1.44, "cell's_moment_μB": 3.0, "guest's_Hirshfeld_moment_μB": 2.66, "highest_filled_level": {"over_the_film's_valence_edge_eV": 0.88, "share_on_the_guest": 0.82}, "atoms_within_3.6_Å_of_the_guest_xyz": "O -0.37 -0.64 -1.82; O 0.45 0.78 1.85; O 1.15 -1.74 0.14; O -0.10 2.10 -0.41; O -1.61 -0.80 1.30; O 2.00 0.45 -1.60; O 2.88 0.17 0.68; Ti -0.09 2.71 1.30; Ti 2.86 -1.18 -0.66; Ti -1.52 0.29 2.76; O -1.29 -2.83 -0.69; Ti 1.11 -0.49 -2.97; O -1.84 1.99 1.84; Ti 2.27 0.50 2.44; O -1.94 1.38 -2.39; Ti -0.45 2.48 -2.28; Ti 0.42 -3.39 0.20; Ti -1.40 -2.15 -2.40"}, "cell 3": {"from_its_crystal_eV": -1.94, "charge_correction_in_that_eV": 0.26, "film's_bonds_changed": {"broken": {"Ti–O": 6}, "made": {"Ti–O": 6}}, "neighbours_Å": "O 1.92, O 2.00, O 2.03, O 2.08, O 2.08", "guest's_Bader_charge_e": 1.42, "cell's_moment_μB": 3.0, "guest's_Hirshfeld_moment_μB": 2.61, "highest_filled_level": {"over_the_film's_valence_edge_eV": 1.23, "share_on_the_guest": 0.8}}}}, "+3": {"mean_from_its_crystal_eV": {"r²SCAN": -1.58, "r²SCAN+rVV10": -1.65, "PBEsol": -0.54}, "mean_from_the_free_atom_eV": {"r²SCAN": -6.2, "r²SCAN+rVV10": -6.54, "PBEsol": -6.36, "HSE06": -5.69, "DD-PBE0": -5.66}, "r²SCAN_lowest_sites": {"cell 1": {"charge_correction_in_that_eV": 0.34, "film's_bonds_changed": {"broken": {"Ti–O": 5}, "made": {"Ti–O": 5}}, "neighbours_Å": "O 1.78, O 1.91, O 1.91, O 1.94, O 1.95", "guest's_Bader_charge_e": 1.56, "cell's_moment_μB": 2.0, "guest's_Hirshfeld_moment_μB": 1.77, "highest_filled_level": {"over_the_film's_valence_edge_eV": 0.4, "share_on_the_guest": 0.65}, "lowest_empty_level": {"over_the_film's_valence_edge_eV": 1.8, "share_on_the_guest": 0.46}, "atoms_within_3.6_Å_of_the_guest_xyz": "O -1.15 1.23 -0.58; O 1.45 -0.97 0.76; O -0.88 -0.53 1.61; O 1.27 1.45 -0.18; O 0.61 -0.98 -1.57; Ti 2.70 0.18 -0.61; Ti -0.03 2.87 -0.59; Ti 0.92 -0.70 2.75; Ti 1.57 -2.59 -0.44; O 0.94 1.17 2.76; O -0.15 -3.15 0.19; Ti -2.43 -0.01 2.44; O -0.83 0.96 -3.24; Ti -2.19 1.64 -2.17; O -0.38 3.31 1.20; O -2.47 -2.55 0.24; O 2.33 1.08 -2.52"}, "cell 2": {"from_its_crystal_eV": -1.61, "charge_correction_in_that_eV": 0.45, "film's_bonds_changed": "none", "neighbours_Å": "O 1.87, O 1.90, O 1.98, O 2.06, O 2.11", "guest's_Bader_charge_e": 1.71, "cell's_moment_μB": 4.0, "guest's_Hirshfeld_moment_μB": 3.02, "highest_filled_level": {"over_the_film's_valence_edge_eV": -0.19, "share_on_the_guest": 0.23}, "lowest_empty_level": {"over_the_film's_valence_edge_eV": 1.21, "share_on_the_guest": 0.74}}, "cell 3": {"from_its_crystal_eV": -1.58, "charge_correction_in_that_eV": 0.47, "film's_bonds_changed": {"broken": {"Ti–O": 7}, "made": {"Ti–O": 6}}, "neighbours_Å": "O 1.82, O 1.90, O 1.90, O 1.98, O 2.02", "guest's_Bader_charge_e": 1.73, "cell's_moment_μB": 4.0, "guest's_Hirshfeld_moment_μB": 3.01, "highest_filled_level": {"over_the_film's_valence_edge_eV": 0.12, "share_on_the_guest": 0.61}, "lowest_empty_level": {"over_the_film's_valence_edge_eV": 1.32, "share_on_the_guest": 0.73}, "atoms_within_3.6_Å_of_the_guest_xyz": "O 0.50 1.16 -1.31; O -1.36 0.17 1.32; O 1.34 0.08 1.35; O 0.32 -1.76 -0.86; O -1.69 -0.15 -1.10; Ti -3.11 -0.15 0.27; Ti -1.51 -2.30 -1.64; Ti 1.96 1.12 -2.34; O -2.61 -2.13 -0.03; Ti 1.46 -1.03 2.98; Ti 2.92 1.14 1.53; Ti -2.02 0.62 -2.79; O 3.21 0.26 -1.39; Ti 1.37 -2.37 -2.23; O -0.09 2.81 2.17; O -0.44 -1.51 3.20; O 1.36 -0.77 -3.22; Ti -1.93 2.38 1.83"}}}}, "charges_with_no_value": {"−1": "In r²SCAN an electron lies in the film, away from the guest, in most or all of the cells.", "0": "In r²SCAN an electron lies in the film, away from the guest, in most or all of the cells.", "+1": "In r²SCAN an electron lies in the film, away from the guest, in most or all of the cells."}, "run_times": ["the guest's starting places, by geometry alone, 3 runs: 8 to 10 s each on 4 vCPUs (Intel Xeon).", "relaxations with a learned potential, and not DFT, 30 runs (109 atoms): 3 to 16 s each on one shared H100.", "relaxations at each charge, in r²SCAN at the searches' cutoff, in our DFT code, 3 runs (109 atoms): 3,055 to 5,634 s each on 16 vCPUs (AMD EPYC 9755, Intel Xeon).", "relaxations at each charge, in r²SCAN at the searches' cutoff, in our DFT code, 7 runs (109 atoms): 1,081 to 2,230 s each on 4 vCPUs (AMD EPYC 9755, Intel Xeon).", "single points in r²SCAN, then r²SCAN+rVV10, then PBEsol, with the search for lower states, in our DFT code, 9 runs (108 to 109 atoms): 77 to 794 s each on 8 vCPUs (AMD EPYC, AMD EPYC 9755).", "single points in HSE06, then DD-PBE0, with the search for lower states, in our DFT code, 3 runs (108 atoms): 14 to 15 s each on one H200.", "relaxations of the film with the guest taken out, in r²SCAN at the searches' cutoff, in our DFT code, 5 runs (108 atoms): 107 to 375 s each on 4 vCPUs (AMD EPYC, AMD EPYC 9755, Intel Xeon).", "single points in r²SCAN, with the search for lower states, in our DFT code, 4 runs (108 atoms): 68 to 187 s each on 8 vCPUs (AMD EPYC, AMD EPYC 9755).", "single points in HSE06, then DD-PBE0, with the search for lower states, in our DFT code, 6 runs (109 atoms): 32 to 60 s each on one H100.", "the free atom in r²SCAN, in our DFT code (1 atoms): 367 s on 8 vCPUs (AMD EPYC).", "the free atom in r²SCAN+rVV10, in our DFT code (1 atoms): 169 s on 8 vCPUs (AMD EPYC).", "the free atom in PBEsol, in our DFT code (1 atoms): 37 s on 8 vCPUs (AMD EPYC).", "the free atom in HSE06, in our DFT code (1 atoms): 197 s on 8 vCPUs (AMD EPYC).", "the free atom in DD-PBE0, in our DFT code (1 atoms): 733 s on 8 vCPUs (AMD EPYC).", "the guest's own crystal, relaxed in r²SCAN, in our DFT code (2 atoms): 24 s on 8 vCPUs (AMD EPYC).", "the guest's own crystal, relaxed in r²SCAN+rVV10, in our DFT code (2 atoms): 17 s on 8 vCPUs (AMD EPYC).", "the guest's own crystal, relaxed in PBEsol, in our DFT code (2 atoms): 10 s on 8 vCPUs (AMD EPYC)."]}